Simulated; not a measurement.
{"formula": "NbO2", "space_group": "P2_1/c", "property": "point defect", "of": {"defect": "Cl on O's site", "site": ["O", "4e", 0.4045, 0.1997, 0.6083]}, "method": {"name": "r²SCAN supercell at one k-point, searched from several starting structures in PBEsol, relaxed in VASP, given its energies by single points in our DFT code, corrected for its size, and set against HSE06's band edges", "program": "VASP 6.6.1 for the supercells' structures, with our DFT code for their energies, our DFT code for the band edges and the permittivity, and pydefect 0.10.1 for the correction", "known_error": "Twenty donors' levels were 0.15 eV from measured ones on average, but the seven deeper than 0.1 eV were 0.4 off and the worst 1.4; formation energies were 0.5 eV off for Schottky and Frenkel pairs, nearly all in halides, and a like calculation of neutral oxygen vacancies was 0.8 eV off. All those tests but the oxygen vacancies' had VASP's energies for the supercells, and not our DFT code's. The cells weren't relaxed again in our DFT code, which would usually change the energies only slightly."}, "notes": ["Cl₂ and O₂ are taken as no richer than at 1000 K and 1 bar, and all else is at 0 K.", "Only the nearest neighbours are listed, so longer bonds may be left out."], "caution": "Some of these results are doubtful; see the notes after them.", "values": {"host_band_gap_eV": 1.18, "stable_charges": null, "transition_levels": [{"charges": "+1/0", "above_valence_band_eV": null, "below_conduction_band_eV": null}], "formation_energy_with_fermi_level_at_valence_band_top_eV": {"+1": 1.13, "0": null}, "formation_energy_with_fermi_level_in_mid_gap_eV": 1.72, "growth_for_these_energies": {"favours_the_defect": "most", "chemical_potentials_from_elements_at_0_K_eV": {"Cl": -1.95, "O": -3.82}, "in_equilibrium_with": ["solid Nb₂O₃ (structure by analogy)", "solid Nb₃O₂Cl₅ from the Materials Project"]}}, "structure": {"cell": {"a": 5.692, "b": 4.845, "c": 5.7, "beta": 116.53}, "sites": [["Nb", "4e", 0.2309, 0.0227, 0.2156], ["O", "4e", 0.1242, 0.7281, 0.404], ["O", "4e", 0.4045, 0.1997, 0.6083]], "relaxed_in": "r²SCAN", "starting_structure": "a calculated one from the Open Quantum Materials Database"}, "ground_state": {"method": "r²SCAN", "program": "our DFT code", "energy_above_hull_meV_per_atom": 0, "magnetic_order": "none"}, "notes_on_the_results": {"notes": ["Charges from +1 to −1 were calculated, in a supercell of 72 atoms whose images lie 9.7 Å apart. There, at one mean-value k-point, away from Γ, VASP relaxed ten defect structures with PBEsol, and then, with r²SCAN, the best at each charge that the defect held. A relaxation stops, often at its first step in the second functional, once it is predicted to gain under 4 meV more in the first or 8 meV in the second, and that gain is counted. One that runs out of steps may have up to 50 meV left. The size correction (after Kumagai and Oba) uses a static permittivity of 20 to 34 by axis. Of two sites it is on the one that is lowest at a charge of +1, by 0.44 eV in PBEsol. Its other charges were started only there, and on another site its levels may differ.", "Aligned by the mean electrostatic potential, HSE06's valence-band top lies 0.45 eV below r²SCAN's, and its conduction-band bottom 0.33 eV above r²SCAN's, whose gap is 0.40 eV with the supercell's settings. Unless it is said below, a deep level stays put while those edges move, so its depth changes by that edge's shift.", "The formation energies and levels are from single points in our DFT code with r²SCAN, at the same k-point, on the structures that VASP relaxed: the perfect cell's and the defect's at charges of +1, 0 and −1. The elements' energies are our DFT code's too, as the chemical potentials are. The structures, the spins and the orbitals that decide which states count are VASP's. So are r²SCAN's own gap and band edges above.", "The level (+1/0) isn't settled: at a charge of 0, not every starting structure settled in the search for a distortion that traps its electron. Whatever that state's energy, the charges +1 and −1 cross 0.77 eV above the valence-band top and 0.41 eV below the conduction-band bottom, so the donor level is at least that deep.", "At a charge of +1, it has 3 Nb at 2.37 to 2.42 Å and 3 O at 2.81 Å, where O had 3 Nb at 1.92 to 2.18 Å and 3 O at 2.73 to 2.84 Å. At a charge of −1, it has 3 Nb at 2.37 to 2.42 Å and 2 O at 2.77 to 2.86 Å, where O had 3 Nb at 1.92 to 2.18 Å and 2 O at 2.73 Å.", "Not every starting structure settled in the search for a distortion that traps an electron at a charge of +1, so a lower state at a charge of 0 may have been missed.", "These further numbers aren't settled. A state at a charge of 0 isn't counted, since a carrier might trap itself more deeply. If it is counted, then by r²SCAN's own states, at +1, 0 and −1, (+1/0) lies 0.43 eV below the conduction-band bottom, and (0/−1) lies 0.40 eV below the conduction-band bottom.", "Whether a charge more negative than 0 is stable isn't known, since that turns on an energy that this method can't give.", "These numbers aren't settled, and are only for information. The charges that came out stable are +1 and −1. With the Fermi level at the valence-band top, the formation energy came out at 2.30 eV or less at a charge of 0 and 2.66 eV at −1. A bound isn't a run's energy, but that of the next charge with a weakly bound carrier added. Counted from the valence-band top, the runs put the level (+1/−1) at 0.77 eV.", "Another form of this crystal is 1 meV per atom lower, so this one may be unstable to a distortion that this supercell can't hold.", "The remaining notes are on the crystal's structure and ground state.", "In r²SCAN, a gap as narrow as this crystal's is often half the real one, or less."]}, "run_times": {"this_property": ["Our DFT code, r²SCAN single point, 5 runs: from 7 s (12 atoms, 64 k-points) to 69 s (72 atoms, 1 k-point, spin-polarised) on 4 vCPUs, summing to 3.2 min.", "Our DFT code, HSE06 single point with band energies (12 atoms, 126 k-points, bands at 3 k-points): 90 s on 16 vCPUs (AMD EPYC).", "Our DFT code, r²SCAN single point with band energies (12 atoms, 126 k-points, bands at 4 k-points): 9 s on 4 vCPUs (AMD EPYC).", "Our DFT code, r²SCAN DFPT Γ-point phonons, permittivity and Born charges with their ground state (12 atoms, 160 k-points, further k-points of its own for the field's response): 63 s on 16 vCPUs (AMD EPYC).", "pydefect, finite-size charge corrections, 9 runs: 2 to 3 s each on 4 vCPUs, summing to 25 s.", "Its runs, timed or not, include those on the perfect crystal, and any on an element, but not those behind its hull of competing phases."]}}